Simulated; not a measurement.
{"formula": "Sb2Se3", "space_group": "Pnma", "property": "the gap in a hybrid that is tuned to an exact condition in this crystal", "method": {"name": "an optimally tuned hybrid, starting from the crystal as relaxed in r²SCAN+rVV10", "program": "Our DFT code; Quantum ESPRESSO 7.5 and the patched development version 8.0dev_s227 for the tuning; Wannier90 4.0.3", "run_in": "an optimally tuned hybrid with spin–orbit coupling", "in_general": "It is a PBE-based variant of Wing et al.'s hybrid (arXiv:2012.03278). Exact exchange has a share 1/ε∞ at long range. At short range it is tuned until removing an electron from a valence Wannier function costs its level's depth. Elements beyond Ni bring spin–orbit coupling. On 16 simple solids' measured cells, ours missed measured gaps by 0.13 eV on average, 0.4 at worst, allowing for omitted zero-point motion. Quantum ESPRESSO gives the energies, Wannier90 the function, pydefect the images' term and our DFT code the bands. Our own scripts find the share and the function's level and spread, and take spin–orbit coupling and off-mesh edges from a simpler hybrid.", "caveats": ["With r²SCAN's permittivity in place of a hybrid's, this version's gaps lay 0.1 eV under the published method's on average in 16 solids, and 0.3 eV under at most."]}, "notes": ["The crystal as relaxed in r²SCAN+rVV10 was calculated, with no atom moved, in a hybrid based on PBE whose share of exact exchange changes smoothly with the distance between electrons, from one value to another, and is half-way at 1.3 Å. That distance, set by a range parameter of 0.2 per bohr, is held fixed. Quantum ESPRESSO and Wannier90 tuned the share, and our DFT code gave the bands.", "The share at short range was tuned on a Wannier function of the topmost isolated valence bands (9 per formula unit), the one whose mean level was highest in a first trial. Its centre is at Se, and its spread is 3.34 Å²."], "caution": "Some of these results are doubtful; see the notes after them.", "structure": {"cell": {"a": 12.01, "b": 3.989, "c": 11.599}, "sites": [["Sb", "4c", 0.0302, 0.25, 0.1708], ["Sb", "4c", 0.3551, 0.25, 0.9615], ["Se", "4c", 0.053, 0.25, 0.6287], ["Se", "4c", 0.2105, 0.25, 0.306], ["Se", "4c", 0.372, 0.25, 0.5541]], "relaxed_in": "r²SCAN+rVV10", "starting_structure": "a measured one from the Crystallography Open Database"}, "values": {"band_gap_by_the_optimally_tuned_hybrid_in_eV": 1.25, "excess_of_the_least_direct_gap_over_the_band_gap_by_the_optimally_tuned_hybrid_in_eV": 0.04, "tuned_share_of_exact_exchange_at_short_range_in_%": 23.2, "spread_of_the_Wannier_function_that_it's_tuned_on_in_Å²": 3.34}, "notes_on_the_results": {"notes": ["At long range the share is 6.7%, the inverse of the electronic permittivity, which by perturbation theory in r²SCAN is 15.0, the mean of the principal values 9.9, 17.1 and 18.1. One share is a rough description of screening that differs so much by direction.", "In exact theory, taking an electron out of the highest filled level costs just that level's depth. A solid's bands are too spread out to show whether a hybrid obeys this, so it is asked of the function. In a cell of 60 atoms, with 0.12 eV added for the hole's periodic images, taking the electron out cost within 0.01 eV of the depth at a share of 23%, and 0.07 eV less than the depth at a share of 27%. A straight line through those gives the tuned share, 23.2%. An error of a tenth in the images' term would move that by 0.6 points.", "Band gap in the tuned hybrid, with spin–orbit coupling: 1.25 eV, indirect, from a point near k = (0, 0, 0.22) to a point near k = (0, 0, 0.33). At their nearest, the two edges' k-points lie 0.06 Å⁻¹ apart. The least direct gap is 1.29 eV, at a point near k = (0, 0, 0.29). Without the coupling the band gap is 1.35 eV. The change that the coupling makes was found on a coarser k-mesh. Here k is in the reciprocal axes of the conventional cell."]}, "run_times": {"this_calculation": ["Our DFT code, r²SCAN DFPT permittivity and Born charges with their ground state (20 atoms, 40 k-points, 960-point k-mesh for the field's response in a reduced basis): 16 min on 16 vCPUs (AMD EPYC).", "pydefect, image-charge correction: 2 s on 4 vCPUs (AMD EPYC).", "Our DFT code, PBE-based global hybrid single point with band energies (20 atoms, 32 k-points, bands at 4 k-points): 2.4 min on 32 vCPUs (AMD EPYC).", "Our DFT code, PBE-based global hybrid single point with band energies (20 atoms, 6 k-points, bands at 8 k-points): 3.3 min on 16 vCPUs (Intel Xeon).", "Our DFT code, range-separated hybrid single point (20 atoms, 32 k-points): 93 s on 32 vCPUs (AMD EPYC).", "Our DFT code, range-separated hybrid single point (20 atoms, 6 k-points): 41 s on 16 vCPUs (AMD EPYC).", "Our DFT code, r²SCAN+SOC single point with band energies (20 atoms, 12 k-points, with a search for the band edges over many further k-points): 1.8 h on 16 vCPUs (AMD EPYC).", "Our DFT code, PBE-based global hybrid+SOC single point with band energies (20 atoms, 6 k-points, bands at 4 k-points): 6.2 min on 32 vCPUs (AMD EPYC)."]}}